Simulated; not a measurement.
{"formula": "NpCCl", "space_group": "C2/m", "property": "refractive index and optical absorption", "method": {"name": "r²SCAN+rVV10 by independent particles, moved to HSE06's gap, without excitons, local fields, phonons or spin–orbit coupling", "program": "dft", "known_error": "In our test on PbTe, whose gap spin–orbit coupling nearly closes, this method falsely made it a solar cell of 28% efficiency."}, "notes": ["In a magnet one shift for all transitions is crude, and those within an ion's own shell, which colour many such crystals, are missing. Local fields would lower the index and the absorption most for light polarised perpendicular to its layers. In our tests on four layered semiconductors, that index less the one within the layers was 0.2 to 0.6 too high, so a large birefringence may be half the real one, and a small one many times too small or of the wrong sign. With Np, spin–orbit coupling could lower the edge by anything from almost nothing to about 1.2 eV, and no value from this spectrum is corrected for that. If p, d or f levels of Np form a band edge, spin–orbit coupling mixes them, which can brighten a weak or forbidden transition, though not one that parity forbids, and can shrink the spread between polarisations. r²SCAN+rVV10 misplaces the f levels of Np, so the transitions from or to them are unreliable.", "Spin–orbit coupling, which is left out, splits a partly filled f shell, and may change the gap and this spectrum markedly.", "The onsets share the error of HSE06's gap. We have no test on such magnets, and in our tests on four magnetic dioxides of actinides HSE06 missed the measured gap by 0.3 eV on average.", "The remaining notes are on the crystal's structure and ground state.", "A partly filled 5f shell has several states in r²SCAN, and a calculation can end in one that is up to 0.1 eV per atom above the lowest, with another gap and another ranking of the magnetic orders.", "The ground state's moments on neptunium are the spins alone, without the orbital moments that spin–orbit coupling brings. The real moments on neptunium, and their order, may be quite different, or they may vanish.", "r²SCAN puts the filled 5f levels of neptunium too high and the empty ones too low, so the real gap may be much wider than r²SCAN's.", "With spin–orbit coupling a gap in r²SCAN+rVV10 is usually too narrow, so it needn't be nearer the real one than the gap without.", "r²SCAN+rVV10 can choose the wrong magnetic order, or give one to a crystal that really has none."], "caution": "Some of these results are doubtful; see the notes after them.", "values": {"refractive_index_at_long_wavelengths": 3.97, "electronic_permittivity": 15.8, "refractive_index_at_589_nm": 3.21, "refractive_index_at_589_nm_by_polarisation": {"along b": 2.68, "at 12° from c": 2.48, "at 16° from a": 4.2}, "birefringence_at_long_wavelengths": 1.651, "birefringence_at_589_nm": 1.719, "abbe_number": null, "onset_of_direct_absorption_at_1_per_μm_eV": 0.52, "onset_above_band_gap_eV": 0.07, "onset_of_direct_absorption_at_10_per_μm_eV": 0.69, "direct_absorption_at_589_nm_per_μm": 46, "efficiency_of_an_ideal_solar_cell_0.5_μm_thick_by_direct_absorption_percent": 11.9}, "structure": {"cell": {"a": 7.268, "b": 3.701, "c": 9.187, "beta": 93.53}, "sites": [["Np", "4i", 0.1501, 0, 0.1551], ["C", "4i", 0.419, 0, 0.0331], ["Cl", "4i", 0.1651, 0, 0.6546]], "relaxed_in": "r²SCAN+rVV10", "starting_structure": "a calculated one from the Alexandria database"}, "ground_state": {"method": "r²SCAN+rVV10", "program": "dft", "energy_above_hull_meV_per_atom": 0, "magnetic_order": "antiferromagnetic", "kind_of_order_is_decided_in_this_method": false}, "notes_on_the_results": {"notes": ["Spin–orbit coupling takes much of r²SCAN+rVV10's gap, so this spectrum, which lacks it, may be far from the real one.", "Every transition is moved up by 0.08 eV, which makes the least direct gap 0.52 eV, as in HSE06. The band gap in HSE06 is 0.45 eV, and without phonons nothing is absorbed between the two.", "The transition across r²SCAN+rVV10's least direct gap is weak: its Kane energy 2|p|²/m is 0.38 eV, as a mean over polarisations. That is summed over the 2 transitions within about 0.03 eV of the lowest. No transition at that point up to 3.0 eV higher has a mean Kane energy of 1 eV.", "Some polarisation reaches 1 per μm at 0.52 eV, and at 0.65 eV all of them do, a spread of 0.13 eV. The first polarisation lies along b and the last nearly perpendicular to the ab plane, 90° apart.", "Up to 8 eV, the mean ε₂, smoothed by 0.1 eV, has peaks of 12 at 0.8 eV, 12 at 2.1 eV, 4.5 at 4.8 eV and 4.6 at 6.0 eV.", "Light of 589 nm lies above the direct gap, so the index there is the real part of a complex one, which we haven't tested and which can change fast with the wavelength. The mean index doesn't rise from 656 nm to 486, where it is 3.02 and 1.79, so it has no Abbe number.", "Sunlight (AM1.5G) offers 66.8 mA/cm² above the band gap of 0.45 eV, of which a film 500 nm thick on a mirror, with no reflection at its front, absorbs 66.1 by direct transitions. With only the radiative loss of a perfect absorber with that gap, a film's efficiency would be 11.9%.", "Where absorption is strong near so narrow a direct gap, a small error in that gap changes the index greatly, even at long wavelengths. So the index, the permittivity and any birefringence may be far off.", "The remaining notes are on the crystal's structure and ground state.", "Its orders lie further apart than couplings of spins could put them, mostly by their fillings of the 5f orbitals, so the order is in doubt."]}, "run_times": {"this_property": ["HSE06 single point with band energies, 2 runs (12 atoms, 30 k-points, bands at 8 k-points, spin-polarised): 4.5 to 4.7 min each on 16 vCPUs (Intel Xeon).", "PBEsol+U single point, 2 runs (12 atoms, 12 k-points, spin-polarised): 16 to 32 s each on 4 vCPUs (Intel Xeon).", "PBEsol+U search for the lowest filling of the orbitals (12 atoms, 12 k-points, spin-polarised, light settings): 25 s on 4 vCPUs (Intel Xeon).", "r²SCAN+rVV10 single point with independent-particle optics, 2 runs (12 atoms, 160 k-points, spin-polarised): 98 s (1 k-point for the optics, 64 empty bands) and 8.1 min (96 empty bands, k·p interpolation between the k-points) on 16 vCPUs.", "Together these used 5.1 vCPU-hours."]}}